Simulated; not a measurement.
{"step": "HCO* → CO* + H*", "face": "ε-TaN(10-11)", "about": "Part of a network of reactions for the thermal atomic layer deposition of TaN on itself. The slab was cut from the crystal at rev-vdW-DF2's lattice (a = 5.210, c = 2.913 Å), and is 9.2 Å thick, with its lowest 58% of atoms held and N outermost. In rev-vdW-DF2 it had the lowest surface energy of 12 endings with the film's own formula, of 4 low-index faces that aren't polar, each in its smallest cell. In rev-vdW-DF2's tests of this slab with Cl, CO and an adatom, a finer k-mesh than the energies' moved an energy of adsorption by up to 0.02 eV (0.7%), a wider cell (where the site was the same) by 0.006 eV (0.3%), and more held layers by 0.03 eV (1.1%), where the percentages are of those energies' mean size. Vibrations are taken on a rigid slab, so by the reduced mass the stretch of a bond to one of its N, other than H's, can be a quarter or more too low. The film is taken to be this form of the crystal, though it may grow in another, or be amorphous.", "method": "Plane-wave PAW DFT in our DFT code. rev-vdW-DF2 made the structures and vibrations, from starts that learned potentials proposed, and r²SCAN+rVV10, optB88-vdW and RPBE are single points on those structures. optB88-vdW is close kin to rev-vdW-DF2, so their agreement shows little, and RPBE has no dispersion, so it binds large fragments too weakly. A star marks what is adsorbed. Each fragment is alone in its cell on a clean face, where a film that grows is crowded and rough. Energies are electronic, with no zero-point energy unless they say so. The slab is Ta48N48, with its lowest 56 atoms held, in a cell of 1.12 nm² by 25 Å, with a dipole correction. Its k-mesh is 2×2 shifted for structures and 3×3 shifted for energies, which are extrapolated from a Gaussian smearing of 0.2 eV. Each energy had a search for lower electronic states. rev-vdW-DF2's also tested for a magnet, and the other methods have spin only where it found one. Wavenumbers are with the slab held still, so by the reduced mass the stretch of a bond to one of its atoms is too low, by up to about half where that atom is much the lighter. Reactants and products are each at their lowest found, and apart, from runs that aren't among those timed here. Atoms count as bonded within 1.22 times the sum of their covalent radii plus 0.1 Å, and hollows of different stacking aren't told apart.", "search": "The learned potential PET-MAD began 18 scans and 40 guesses with the bonds half made, and refined the lowest, which it also tried at 24 other places. Another learned potential climbed from 32 copies of the lowest tops. DFT tried 2 of the lowest paths, and a lower one may exist. Moves between sites and conformers are taken to be faster than the step. One calculator jumped between all these structures, which is the likely cause of any warning on its trajectory's energy.", "known_errors": ["Against 15 barriers of small molecules on Ru, Rh, Ir and NiAl, derived from measurements (three are those of functionals that match molecular beams, one of them RPBE), the mean absolute error was 0.41 eV (46% of the mean size) in rev-vdW-DF2, 0.50 (55%) in r²SCAN+rVV10, 0.35 (39%) in optB88-vdW and 0.16 (18%) in RPBE. On average rev-vdW-DF2 put the 7 from the gas 0.56 eV (77%) too low, the 5 splittings on the surface 0.29 eV (31%) too low and the 3 recombinations 0.28 eV (22%) too high. In rev-vdW-DF2, 29 differences between them of over 0.2 eV (0.87 on average) were 58% off, and 86% had the right sign. So rev-vdW-DF2 missed our pass mark (0.2 eV and 25%, with differences under 50% off and 85% right in sign). RPBE met it. Trends between faces are barely tested. No measured case had a halogen, a precursor or a large ligand, or was on Mo or a silicide.", "A random 162 steps were searched again on PET-MAD alone, about three times as hard and from another seed. In rev-vdW-DF2 its top was over 0.1 eV lower (about 14% of a typical barrier) in 24, and that much higher in 11. Only 10 of the lower ones were converged saddles that lead to the products, and those were at most 0.5 eV lower.", "As a test of the program alone, VASP made r²SCAN+rVV10 single points on the same structures for 1099 steps of smaller fragments without spin. Its barriers differed from our DFT code's by a mean 0.004 eV (0.6% of their mean size), and by at most 0.03."], "outcome": "The top is a saddle that was converged on DFT's forces, with a negative curvature along its mode. DFT relaxations from its two sides gave the structures before and after it. Those could stop at 0.05 eV/Å, so either may be a shelf and no true minimum.", "top_above_the_reactants_eV": {"rev-vdW-DF2": 1.45, "r²SCAN+rVV10": 1.67, "optB88-vdW": 1.43, "RPBE": 1.21, "range": "0.46 eV, 32% of their mean size (0.24 eV without RPBE)"}, "reaction_energy_eV": {"rev-vdW-DF2": 0.44, "r²SCAN+rVV10": 0.55, "optB88-vdW": 0.45, "RPBE": 0.52, "range": "0.11 eV, 22% of their mean size (0.11 eV without RPBE)", "signs": "agree"}, "rates": {"about": "By transition-state theory, at kT/h over the highest in free energy of the top and the two sides, with no tunnelling, diffusion or count of equivalent paths. Where two fragments meet, a constant is per site, and is to be multiplied by both coverages. The adsorbate's atoms vibrate harmonically on a rigid slab, with imaginary modes and those under 50 cm⁻¹ raised to that, which understates the entropy of what is loosely bound.", "°C": [200, 300, 400], "forward": {"rev-vdW-DF2_zero_point_change_to_the_top_eV": -0.14, "rev-vdW-DF2_prefactor_over_the_top_at_300_°C_per_s": "4.0e+13", "log10_rate_constant_per_s": {"rev-vdW-DF2": [-0.5, 2.1, 3.9], "r²SCAN+rVV10": [-2.8, 0.2, 2.2], "optB88-vdW": [-0.2, 2.3, 4.1], "RPBE": [2.1, 4.2, 5.7], "range": [4.9, 4.0, 3.5], "range_without_RPBE": [2.6, 2.1, 1.9]}}, "backward": {"rev-vdW-DF2_zero_point_change_to_the_top_eV": -0.04, "rev-vdW-DF2_prefactor_over_the_top_at_300_°C_per_s": "4.0e+13", "log10_rate_constant_per_s": {"rev-vdW-DF2": [3.1, 5.0, 6.4], "r²SCAN+rVV10": [2.0, 4.1, 5.6], "optB88-vdW": [3.6, 5.4, 6.7], "RPBE": [6.6, 7.9, 8.8], "range": [4.6, 3.8, 3.2], "range_without_RPBE": [1.6, 1.3, 1.1]}}}, "in_rev-vdW-DF2": {"apart": {"HCO*": "C to 3 Ta; O to 2 Ta", "CO*": "C to 3 Ta; O to 2 Ta", "H*": "H to 2 Ta"}, "along_the_path": {"before": {"eV_against_the_top_on_the_structures_mesh": -1.07, "parting_C1–H2_Å": 1.1, "bonded": "C to 2 Ta; O to 3 Ta"}, "top": {"eV_against_the_top_on_the_structures_mesh": 0.0, "parting_C1–H2_Å": 1.92, "bonded": "C to 2 Ta; H to 1 Ta"}, "after": {"eV_against_the_top_on_the_structures_mesh": -0.03, "parting_C1–H2_Å": 2.45, "bonded": "C to 3 Ta; H to 1 Ta"}}, "at_the_top": {"bonds_to_the_slab_Å": {"C1–Ta(s)": [2.18, 2.56], "H2–Ta(s)": [1.81]}, "own_bonds_Å": {"C1–O3": 1.19}, "bader_charge_e": -0.97, "bader_charges_e": {"C1": 0.44, "H2": -0.31, "O3": -1.1}, "work_function_eV": {"clean": 4.28, "with_it": 4.82}, "d_band_centre_of_the_bonded_atoms_when_clean_eV": 0.88, "largest_move_of_a_slab_atom_Å": 0.2, "wavenumbers_cm-1": "26 111 167 357 400 486 588 1707 1735", "structure_Å": "C1 0.00 0.00 0.86; H2 -0.07 1.86 1.31; O3 -0.06 -0.69 1.83; Ta(s) -1.73 -0.80 -0.84; Ta(s) 0.38 1.71 -0.43"}}, "doubts": ["Some of these results are doubtful; see the notes after them."], "notes_on_the_results": {"doubts": ["On a rigid slab the saddle has no imaginary mode, so its lowest one is left out of the rates."]}, "run_times": ["a search for a fragment's poses with the learned potential PET-MAD (99 atoms): 122 s on 16 vCPUs (AMD EPYC).", "a search for a step's saddles with the learned potential PET-MAD (99 atoms): 847 s on 16 vCPUs (AMD EPYC).", "rev-vdW-DF2 search for a saddle and its ends in our DFT code, with the learned potential PET-MAD choosing the steps, 2 runs (99 atoms): 380 to 1,156 s each on 16 vCPUs (Intel Xeon).", "rev-vdW-DF2 relaxation of a slab in our DFT code (96 atoms): 72 s on 16 vCPUs (AMD EPYC).", "rev-vdW-DF2 single point on a slab in our DFT code, with a search for lower electronic states, 3 runs (96 to 99 atoms): 51 to 1,983 s each on 16 vCPUs (Intel Xeon).", "r²SCAN+rVV10 single point on a slab in our DFT code, with a search for lower electronic states, 2 runs (96 to 99 atoms): 397 to 514 s each on 16 vCPUs (AMD EPYC, Intel Xeon).", "optB88-vdW single point on a slab in our DFT code, with a search for lower electronic states, 2 runs (96 to 99 atoms): 78 to 170 s each on 16 vCPUs (AMD EPYC, Intel Xeon).", "RPBE single point on a slab in our DFT code, with a search for lower electronic states, 2 runs (96 to 99 atoms): 113 to 153 s each on 16 vCPUs (AMD EPYC, Intel Xeon).", "searches for saddles and their ends with a learned potential, and not DFT (99 atoms): 24 s on one shared H100.", "rev-vdW-DF2 force constants of an adsorbate by finite differences in our DFT code (99 atoms): 428 s on 16 vCPUs (AMD EPYC)."]}